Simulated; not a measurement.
{"formula": "Cs2AlF6", "space_group": "Fm-3m", "property": "magnetic ground state among collinear orders", "method": {"name": "r²SCAN", "program": "dft", "known_error": "On insulators without a U in our tests, it told rightly whether a magnet has a net moment or is an antiferromagnet in 124 of 135, missed measured ordered moments by 0.4 μB on average, and gave an order to 9 of 22 that really have none. Its competing phases and elements may have used any of our builds. Put on one zero, their energies agreed within 0.13 meV per atom in nine of ten, but about one magnetic run in fifty ended in another state."}, "notes": ["The moments are spins alone, and a site's is that within a sphere whose radius is about 0.4 of its atom's shortest bond.", "By the formula's charges, its anions' p bands have holes, which r²SCAN tends to spread too far. A real crystal would probably trap those, on single anions or between two, and so have a wider gap."], "caution": "Some of these results are doubtful; see the notes after them.", "structure": {"cell": {"a": 8.967}, "sites": [["Cs", "8c", 0.25, 0.25, 0.25], ["Al", "4a", 0, 0, 0], ["F", "24e", 0.2004, 0, 0]], "relaxed_in": "r²SCAN", "starting_structure": "a calculated one from the Alexandria database"}, "values": {"magnetic_order": "ferromagnetic", "kind_of_order_is_decided_in_this_method": false, "net_moment_μB_per_formula_unit": 1.0, "magnetisation_T": 0.065, "site_moments_μB": {"F": 0.16}, "list_of_orders": [{"order": "spins opposed in half of the F–F pairs at 3.79 Å", "energy_meV_per_magnetic_atom": -5.2}, {"order": "parallel spins", "energy_meV_per_magnetic_atom": -1.9}, {"order": "spins opposed in 2/3 of the F–F pairs at 3.79 Å", "energy_meV_per_magnetic_atom": 0.9}, {"order": "no moments", "energy_meV_per_magnetic_atom": 19.1}]}, "ground_state": {"method": "r²SCAN", "program": "dft", "energy_above_hull_meV_per_atom": 47}, "notes_on_the_results": {"notes": ["By their coarse meshes of k-points, the list's energies can be several meV off.", "The magnetic order is undecided, since the lowest states are too close to rank with confidence. One of them has opposed spins and no net moment, and the values are for another.", "This is the lowest state found from 12 collinear starts. The list's distances and energies, per F, are from rougher runs with fewer k-points, on the structure to which parallel spins first relaxed. With the two compared states relaxed and with the full k-points, the best other state lies 0.1 meV per F higher.", "Parallel spins gain 5.6 meV per F by a distortion that changes the crystal's symmetry, to which an opposed order led, and the comparison allows for that.", "A distortion to a lower symmetry strains the crystal by up to 0.9% and shifts atoms by up to 0.01 Å, which is averaged out in the structure that is given."]}}